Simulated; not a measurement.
{"material": "amorphous Ge₈Si₈Se₇₅Te₉", "family": "selector and phase-change alloys", "design": {"base": "Se", "second": "Ge", "second_percent": 8, "third": "Te", "third_percent": 9, "fourth": "Si", "fourth_percent": 8}, "nominal_atomic_percent": {"Ge": 8.0, "Se": 75.0, "Si": 8.0, "Te": 9.0}, "method": "One cell of this glass, which learned potentials quenched from the melt and DFT then relaxed. One cell's values scatter about the glass's. The melts were cooled under a load, which was chosen to bring six trial glasses near their measured densities. So fast a quench leaves more disorder than a real glass has, and the composition may really crystallise or unmix. VASP then calculated the cells in r²SCAN+rVV10 at one k-point, without spin. A cell counts as relaxed if no force is over 0.15 eV/Å. A learned potential proposes how the ions follow a strain or a field, and directions in which it slides are pinned. That can leave one cell's modulus a fifth too high. The moduli are Voigt's averages, an upper bound. Neighbours are counted within 0.4 Å of the sum of their covalent radii but not across four-membered rings, and their means are over the atoms. The mean bond length averages each kind of bond's median. The formation energy is from the elements' crystals and molecules, whose runs had their own cutoff and k-meshes, with no correction. The electrons' responses are plain r²SCAN's. The spectrum is of independent electrons on a finer mesh, with the empty bands raised by HSE06's shift. Tauc's line is fitted where α is 100,000 to 400,000 per cm. The index is at 1550 nm, from that spectrum alone. The index leaves out the defects' absorption, below the Tauc gap or under 0.25 eV in r²SCAN. A nearly gapless cell's index can be a fifth from the others'.", "check_against_measurements": {"summary": "Against measurements on chalcogenide films and glasses, this method's mean error, and its root-mean-square error in a change, were: density 3% low and 4% (32 cases, and 1 with no value); Young's modulus 14% low and 20% (32 cases); index 7% high and 11% (18 cases); dielectric constant κ 4% high and 24% (8 cases, and 2 with no value); Tauc gap 22% low and 29% (27 cases). Over amorphous materials of all sorts, they were 1% high and 2% for 50 bond lengths, and 1% high and 13% for 53 coordination numbers. Between like materials the Tauc gap did no better than predicting no change. There were too few cases to judge dielectric constant κ. No formation energy or thermal conductivity was compared.", "properties": {"density": {"bar": "met", "least_change_taken_as_resolved": "10%"}, "Young's modulus": {"bar": "missed, with an error in a change of 20%, against a bar of 13% and 44% for predicting no change", "least_change_taken_as_resolved": "22%"}, "refractive index": {"bar": "missed, with an error in a change of 11%, against a bar of 3.5% and 22% for predicting no change", "least_change_taken_as_resolved": "13%"}, "mean bond length": {"bar": "missed, with an error in a change of 2.7% among films, against a bar of 2% and 22% for predicting no change", "least_change_taken_as_resolved": "4%"}, "mean coordination number": {"bar": "missed, with an error in a change of 13% (15% among films), against a bar of 10% and 69% for predicting no change", "least_change_taken_as_resolved": "17%"}}, "failed": {"Tauc gap, between like materials": "an error in a change of 29%, against a bar of 9% and 24% for predicting no change"}}, "atoms_in_the_cell": {"Ge": 8, "Se": 75, "Si": 8, "Te": 9}, "density_g_per_cm3": 4.299, "youngs_modulus_gpa": 15.486, "mean_coordination": 2.34, "mean_bond_length_angstrom": 2.384, "formation_energy_ev_per_atom": -0.108, "static_dielectric_constant": 8.707, "refractive_index": 2.625, "tauc_gap_ev": 1.428, "bulk_modulus_gpa": 11.478, "shear_modulus_gpa": 6.073, "electronic_dielectric_constant": 6.769, "hse06_gap_between_levels_at_gamma_ev": 1.411, "failures": [], "structure_from_the_learned_potential": {"cubic_cell_side_angstrom": 14.563, "positions_angstrom": {"Ge": [[3.886, 5.059, 3.957], [4.681, 2.349, 1.868], [13.838, 10.958, 3.074], [4.247, 8.88, 3.75], [13.186, 7.664, 4.19], [13.456, 3.877, 0.583], [2.269, 7.28, 11.645], [2.387, 13.634, 9.708]], "Se": [[0.318, 7.728, 5.882], [13.86, 11.238, 5.438], [2.777, 14.203, 4.64], [3.304, 7.723, 1.914], [9.349, 6.142, 8.589], [0.887, 5.436, 5.9], [2.683, 10.394, 4.779], [8.47, 6.648, 3.791], [5.809, 12.971, 9.918], [8.962, 0.503, 7.894], [10.941, 0.287, 10.565], [6.912, 11.334, 6.999], [4.819, 4.912, 8.79], [2.138, 9.948, 13.793], [7.205, 8.224, 0.656], [10.283, 11.771, 6.422], [2.527, 1.38, 1.623], [3.899, 6.574, 13.221], [8.319, 4.978, 2.223], [1.876, 2.39, 8.251], [5.749, 9.72, 14.142], [5.694, 12.828, 5.599], [2.756, 12.468, 11.755], [4.693, 4.71, 1.725], [9.766, 3.186, 2.935], [13.387, 1.871, 1.877], [4.561, 7.002, 5.213], [8.449, 7.034, 13.544], [14.128, 14.166, 13.341], [11.879, 8.7, 8.577], [13.999, 8.765, 2.236], [8.588, 3.1, 12.591], [11.193, 8.657, 5.027], [1.078, 4.703, 0.242], [5.99, 1.219, 0.23], [5.272, 9.637, 7.495], [12.601, 5.402, 3.612], [10.647, 0.096, 0.202], [6.242, 7.717, 10.594], [7.993, 13.053, 2.839], [13.514, 7.176, 9.229], [11.606, 3.448, 7.647], [4.417, 12.473, 2.029], [9.411, 11.188, 14.351], [1.566, 11.933, 8.227], [5.695, 1.774, 3.936], [0.587, 8.393, 12.936], [7.917, 2.606, 0.205], [7.766, 12.748, 0.508], [1.323, 5.329, 10.693], [7.448, 6.617, 7.181], [9.404, 3.796, 8.582], [12.099, 5.673, 1.33], [9.649, 13.084, 11.456], [12.002, 10.352, 10.247], [11.841, 0.063, 5.267], [9.947, 8.396, 3.074], [6.468, 9.708, 3.569], [3.917, 14.213, 12.795], [11.417, 9.177, 12.161], [12.915, 12.059, 13.263], [4.605, 3.266, 5.414], [4.441, 14.533, 8.818], [0.838, 12.372, 1.992], [11.664, 11.866, 2.713], [12.294, 13.921, 8.88], [12.781, 3.464, 9.707], [8.67, 9.776, 8.809], [8.055, 1.137, 5.808], [12.543, 2.943, 13.171], [7.32, 4.928, 11.785], [6.196, 14.007, 11.951], [1.507, 5.015, 3.687], [3.193, 8.865, 10.138], [0.608, 14.291, 5.644]], "Si": [[10.759, 12.809, 13.443], [10.777, 13.892, 7.149], [6.917, 8.407, 8.547], [11.893, 12.349, 4.913], [6.097, 11.958, 3.516], [2.622, 12.254, 3.429], [3.836, 8.519, 14.411], [12.688, 1.027, 14.42]], "Te": [[6.484, 3.325, 9.825], [0.795, 1.084, 10.165], [0.954, 10.246, 10.02], [3.47, 3.924, 10.745], [2.009, 2.502, 13.951], [0.326, 2.164, 6.217], [8.597, 8.717, 11.503], [12.137, 5.686, 10.784], [9.236, 3.418, 5.413]]}}, "structure_relaxed_by_dft": {"cubic_cell_side_angstrom": 14.49, "positions_angstrom": {"Ge": [[3.908, 5.167, 3.941], [4.813, 2.538, 1.874], [13.742, 10.916, 3.107], [4.189, 8.963, 3.756], [13.132, 7.6, 4.081], [13.515, 3.815, 0.519], [1.964, 7.215, 11.645], [2.792, 13.539, 9.734]], "Se": [[0.393, 7.76, 5.714], [13.801, 11.104, 5.481], [2.654, 14.267, 4.702], [3.121, 7.847, 1.965], [9.823, 6.274, 8.477], [0.911, 5.469, 5.858], [2.662, 10.465, 4.84], [8.297, 6.361, 3.352], [6.134, 12.785, 9.988], [8.859, 0.473, 8.032], [10.735, 0.283, 10.708], [6.774, 11.544, 7.13], [4.406, 5.518, 8.491], [1.607, 9.899, 13.669], [6.804, 8.58, 0.71], [10.273, 11.591, 6.619], [2.663, 1.541, 1.601], [3.737, 6.752, 13.173], [8.51, 4.586, 1.884], [2.077, 2.305, 8.178], [5.27, 10.027, 14.089], [5.489, 12.93, 5.768], [2.907, 12.259, 11.743], [4.782, 4.887, 1.738], [9.933, 2.952, 2.907], [13.504, 1.851, 1.886], [4.609, 7.083, 5.196], [7.596, 7.09, 13.567], [13.926, 13.925, 13.26], [11.988, 8.806, 8.661], [13.842, 8.765, 2.126], [7.158, 2.006, 11.424], [11.058, 8.387, 4.969], [1.158, 4.743, 0.133], [6.106, 1.23, 0.355], [5.4, 9.587, 7.462], [12.619, 5.316, 3.547], [10.593, 0.111, 0.442], [6.444, 7.478, 10.355], [7.919, 13.15, 3.008], [13.676, 7.245, 9.126], [11.597, 3.255, 7.459], [4.394, 12.612, 2.15], [9.297, 11.052, 0.08], [2.35, 11.924, 8.025], [5.705, 1.882, 3.986], [0.225, 8.118, 12.99], [7.873, 2.216, 13.624], [7.644, 12.637, 0.696], [1.337, 5.113, 10.686], [8.131, 7.102, 6.94], [9.642, 3.902, 8.647], [12.097, 5.573, 1.275], [9.605, 12.938, 11.67], [11.769, 9.937, 10.726], [11.75, 0.011, 5.494], [9.816, 8.177, 2.995], [6.409, 9.836, 3.675], [4.095, 13.858, 12.948], [10.589, 8.474, 12.075], [12.805, 11.879, 13.717], [4.594, 3.385, 5.448], [4.883, 0.076, 9.119], [0.802, 12.382, 2.042], [11.548, 11.807, 2.869], [12.177, 13.807, 9.126], [12.994, 3.387, 9.449], [8.591, 10.097, 9.262], [7.96, 1.033, 5.916], [12.583, 2.783, 13.069], [7.229, 4.319, 10.699], [6.377, 13.405, 12.28], [1.55, 4.967, 3.656], [3.013, 8.671, 10.071], [0.422, 14.326, 5.553]], "Si": [[10.66, 12.698, 13.686], [10.684, 13.738, 7.365], [7.181, 8.522, 8.447], [11.824, 12.231, 5.077], [6.013, 12.08, 3.675], [2.572, 12.326, 3.496], [3.451, 8.681, 14.358], [12.649, 0.953, 14.443]], "Te": [[6.414, 3.939, 8.268], [1.086, 0.972, 10.116], [1.043, 10.139, 9.234], [3.735, 4.275, 10.632], [2.218, 2.579, 13.812], [0.375, 2.236, 6.281], [7.987, 9.038, 11.725], [12.327, 5.546, 10.546], [9.269, 3.22, 5.323]]}}, "run_times": ["melt and quench on a learned NEP in LAMMPS, and an anneal on PET-MAD-S 1.6, 6 runs (100 atoms): 641 to 1,455 s each on 4 vCPUs (AMD EPYC, Intel Xeon).", "r²SCAN+rVV10 relaxation in VASP, 6 runs (100 atoms): 829 to 2,202 s each on 16 vCPUs (AMD EPYC).", "r²SCAN response to a field in VASP, 4 runs (100 atoms): 1,357 to 3,701 s each on 16 vCPUs (AMD EPYC).", "r²SCAN+rVV10 force constants in VASP, 4 runs (100 atoms): 528 to 1,025 s each on 16 vCPUs (AMD EPYC, Intel Xeon).", "r²SCAN+rVV10 elastic constants in VASP, 6 runs (100 atoms): 669 to 2,875 s each on 16 vCPUs (AMD EPYC, Intel Xeon).", "HSE06 levels in VASP, 4 runs (100 atoms): 212 to 247 s each on 16 vCPUs (AMD EPYC, Intel Xeon).", "r²SCAN optical spectrum in VASP, 4 runs (100 atoms): 616 to 1,067 s each on 16 vCPUs (AMD EPYC)."]}